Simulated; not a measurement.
{"formula": "SrMg3TiN4", "space_group": "Cm", "property": "orbital make-up of the electronic states", "method": {"name": "r²SCAN, with Löwdin's projections of the states", "program": "our DFT code", "known_error": "In our tests on 61 crystals, our DFT code and VASP agreed within 0.05 eV on a centre and 1 point on a share nine times in ten, but another choice of orbitals often changes a share by 10 to 60% of itself, and typically moves a centre by 0.1 eV, or by 0.3 for an early metal's d and 0.7 for a metal's p."}, "notes": ["Our DFT code projects the states on free atoms' orbitals, made orthogonal by Löwdin's method, and our own script averages over energy, so counts and shares are approximate.", "A shell's centre is the mean energy of the middle 80% of its filled states, over all its element's atoms, and its marks are the means around their 10% and 90% points. Its count includes its share of the bonds, so a formally empty shell has one too.", "What a shell has below the lowest energy that is counted, as in the 2s bands of N, O and F, is left out, so its count can be short.", "Energies are from the valence-band top, and states are counted down to −12 eV. A shell may have gaps between its marks, so its centre is a mean and needn't be a level. Weight in a distant band can pull a mark far out, and the centre too.", "The shares of the highest filled and the lowest empty state are means over any states that are degenerate with them. Those within 0.3 eV can differ, since a flatter band nearby can outweigh that state.", "The rest of the states lies in shells that aren't named, such as most elements' outer s, or in no orbital, as between the atoms. Most metals' empty p shells aren't projected on, so their neighbours' counts and shares take in part of that weight.", "The empty d shell of Sr is projected on for the shares, and not for the counts.", "The d shell of Sr is wide enough to take in part of the neighbours' states, so its weight in the filled states can be too high.", "The remaining notes are on the crystal's structure and ground state.", "The gap in r²SCAN is typically 20 to 30% too narrow, by our tests."], "values": {"filled_shells": {"Ti 3d": {"electrons_per_atom": 2.3, "centre_eV": -2.5, "lower_mark_eV": -3.7, "upper_mark_eV": -1.1}, "N 2p": {"electrons_per_atom": 4.7, "centre_eV": -1.82, "lower_mark_eV": -3.4, "upper_mark_eV": -0.4}}, "shares_within_0.3_eV_of_the_valence_band_top_percent": {"N 2p": 91, "Sr 4d": 3, "Ti 3d": 1, "the rest": 5}, "shares_within_0.3_eV_of_the_conduction_band_bottom_percent": {"Ti 3d": 59, "Sr 4d": 16, "N 2p": 11, "the rest": 14}, "shares_of_the_highest_filled_state_percent": {"N 2p": 93, "Sr 4d": 3, "Ti 3d": 1, "the rest": 3}, "shares_of_the_lowest_empty_state_percent": {"Ti 3d": 60, "Sr 4d": 17, "N 2p": 8, "the rest": 14}}, "structure": {"cell": {"a": 11.71, "b": 3.438, "c": 8.337, "beta": 134.07}, "sites": [["Sr", "2a", 0, 0, 0], ["Mg", "2a", 0.1741, 0, 0.8271], ["Mg", "2a", 0.366, 0, 0.5538], ["Mg", "2a", 0.8147, 0, 0.1869], ["Ti", "2a", 0.6309, 0, 0.4469], ["N", "2a", 0.2095, 0, 0.6151], ["N", "2a", 0.4136, 0, 0.1782], ["N", "2a", 0.5907, 0, 0.8559], ["N", "2a", 0.7439, 0, 0.3594]], "relaxed_in": "r²SCAN", "starting_structure": "a calculated one, made by putting other elements into a structure from the Materials Project or the Crystallography Open Database and relaxing it with the learned potential PET-OMat"}, "ground_state": {"method": "r²SCAN", "program": "our DFT code", "energy_above_hull_meV_per_atom": 35, "magnetic_order": "none"}, "notes_on_the_results": {"notes": ["The remaining notes are on the crystal's structure and ground state.", "The crystal lies 35 meV per atom above another structure of this formula, one built by analogy with a form of SrMg₃SiN₄, in space group I4_1/a."]}, "run_times": {"this_property": ["Our DFT code, r²SCAN single point with density of states, 2 runs (9 atoms, 8×8×8 k-mesh, 17×17×17 k-mesh for the density of states): 60 to 65 s each on 16 vCPUs (AMD EPYC).", "Of these, the runs added for the analysis of the shells (methods run: r²SCAN) used 17 vCPU-minutes.", "Of these, the runs added for the analysis of the band edges (methods run: r²SCAN) used 16 vCPU-minutes.", "A calculation may also rest on runs that weren't added for it."]}}